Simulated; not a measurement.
{"formula": "SrCa2ZnSe4", "space_group": "Cmcm", "property": "refractive index and optical absorption", "method": {"name": "r²SCAN+rVV10 by independent particles, moved to HSE06's gap, without excitons, local fields, phonons or spin–orbit coupling", "program": "dft", "known_error": "In our tests on 54 crystals with direct gaps over 1.2 eV, it missed the refractive index measured below the gap by 3% on average, while Abbe numbers were about a quarter too high, and absorption near the edge was often only half the measured."}, "notes": ["The onsets share the error of HSE06's gap. In our tests on 150 semiconductors to which it gave 1 to 4 eV, HSE06 missed the measured gap by 0.3 eV on average, and was up to about 1 eV too narrow in ionic ones.", "The remaining notes are on the crystal's structure and ground state.", "The gap in r²SCAN+rVV10 is typically 20 to 30% too narrow, by our tests."], "caution": "Some of these results are doubtful; see the notes after them.", "values": {"refractive_index_at_long_wavelengths": 2.32, "electronic_permittivity": 5.39, "refractive_index_at_589_nm": 2.45, "refractive_index_at_589_nm_by_polarisation": {"along a": 2.46, "along b": 2.45, "along c": 2.43}, "birefringence_at_long_wavelengths": 0.03, "birefringence_at_589_nm": 0.029, "abbe_number": 13, "onset_of_direct_absorption_at_1_per_μm_eV": 3.01, "onset_above_band_gap_eV": 0.3, "onset_of_direct_absorption_at_10_per_μm_eV": 3.92, "direct_absorption_at_589_nm_per_μm": 0, "efficiency_of_an_ideal_solar_cell_0.5_μm_thick_by_direct_absorption_percent": 4.3}, "structure": {"cell": {"a": 4.128, "b": 13.874, "c": 14.477}, "sites": [["Sr", "4c", 0, 0.1176, 0.25], ["Ca", "8f", 0, 0.3697, 0.0544], ["Zn", "4c", 0, 0.8434, 0.25], ["Se", "4a", 0, 0, 0], ["Se", "4c", 0, 0.445, 0.25], ["Se", "8f", 0, 0.2695, 0.6224]], "relaxed_in": "r²SCAN+rVV10", "starting_structure": "a calculated one from the Alexandria database"}, "ground_state": {"method": "r²SCAN+rVV10", "program": "dft", "energy_above_hull_meV_per_atom": 68, "magnetic_order": "none"}, "notes_on_the_results": {"notes": ["Every transition is moved up by 0.44 eV, which makes the least direct gap 2.89 eV, as in HSE06. The band gap in HSE06 is 2.71 eV, and without phonons nothing is absorbed between the two.", "The transition across r²SCAN+rVV10's least direct gap, at Γ, is allowed: its Kane energy 2|p|²/m is 2.00 eV, as a mean over polarisations (0.00 along a, 0.00 along b and 6.0 along c).", "Some polarisation reaches 1 per μm at 2.91 eV, and at 3.21 eV all of them do, a spread of 0.30 eV. By axis, it is first reached at 3.10 eV along a, 3.21 eV along b and 2.91 eV along c.", "Up to 10 eV, the mean ε₂, smoothed by 0.1 eV, has a peak of 10 at 5.6 eV.", "Sunlight (AM1.5G) offers 3.9 mA/cm² above the band gap of 2.71 eV, of which a film 500 nm thick on a mirror, with no reflection at its front, absorbs 1.9 by direct transitions. With only the radiative loss of a perfect absorber with that gap, a film's efficiency would be 4.3%.", "Spin–orbit coupling, which is left out, narrows the band gap by 0.06 eV, and may move the onsets by as much."]}, "run_times": {"this_property": ["HSE06 single point with band energies (16 atoms, 24 k-points, bands at 3 k-points): 25 s on 16 vCPUs (AMD EPYC).", "r²SCAN+rVV10 single point with independent-particle optics (16 atoms, 48 k-points, 24-point k-mesh for the optics, 211 bands, k·p interpolation between the k-points): 2.6 min on 4 vCPUs (AMD EPYC).", "r²SCAN+rVV10 single point with independent-particle optics (16 atoms, 48 k-points, 1 k-point for the optics, 59 empty bands): 49 s on 4 vCPUs (AMD EPYC).", "Together these used 20 vCPU-minutes."]}}